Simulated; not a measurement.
{"material": "amorphous SiO₂/largely crystalline HfO₂ with an oxide layer of 50% Dy and 50% Ti", "family": "dipole layers between amorphous silica and largely crystalline hafnia", "design": {"dopant": "Dy", "codopant": "Ti", "share": 50}, "added_cations_1e14_per_cm2": {"Dy": 3.63, "Ti": 3.63}, "method": "Learned potentials made this structure. NEP89 quenched the two films, and PET-MAD relaxed them, and then, with every mass set to 25 u, melted the middle of the stack at 5000 K, held it at 3200 K for 4.5 ps, cooled it to 1400 K in 9 ps and then to 100 K, and relaxed it. r²SCAN in our DFT code at 500 eV (PAW, Γ point, dipole correction) then relaxed it for up to 12 steps, towards 0.12 eV/Å. Atoms tagged 0 stayed where the potentials put them, and those tagged 2 moved as one body. The undoped stacks' and crystalline oxides' values were calculated beforehand in our DFT code, with the same PAW files. A threshold shift is the vacuum step of a blank, which is the same stack with a layer of HfO₂, less this stack's. The learned potential is poor for open 4f shells, so it melted Y in place of Dy, and only the DFT relaxation tells the two apart. There Dy is trivalent, with its 4f electrons held in the core, so their levels are left out of the gap.", "check_against_measurements": "This method missed its check: for six elements, differences between mean shifts were 0.32 V off, where 0.25 was allowed and predicting no change gives 0.44. That supports a large change's direction, and not its size. The other quantities are unchecked. Measured with Dy alone, in other stacks: about −0.25 V from a 1 nm cap, of which an unknown share reached the interface (Van Elshocht et al., Journal of Vacuum Science and Technology B 27, 209, 2009). Measured with Ti alone, in other stacks: about +0.25 V for 1 nm of its oxide (Maeng et al., Applied Physics Letters 96, 082905, 2010).", "limits": "There is no silicon channel, gate metal or fixed charge, and the layer was put at the interface by hand. The potentials have no explicit long-range electrostatics. PET-MAD's energies favour large dipoles more than r²SCAN's do, so it probably exaggerates differences between layers. The slab's free faces can set its gap. The melt's height is fixed by an assumed volume for each oxide, which the added thickness mostly repeats.", "note": "This is one small glass. Its step scatters from glass to glass by 0.6 to 1.2 V, depending on the layer, so only the mean of many is a prediction. A state's shares are as our DFT code divides it among the atoms, and another division would give other shares.", "caution": "Some of these results are doubtful; see the notes after them.", "zero_of_the_shifts": "The blank only adds HfO₂ to HfO₂, which should shift nothing, yet its vacuum step lies 0.26 ± 0.05 V from that of the stack with no layer, for an unknown cause. So the zero of these shifts is unsure by about that much, and those from the blank were mostly more negative than the measured ones. This layer's mean shift is negative from the blank and positive from the stack with no layer, so the calculation doesn't show which way it moves a threshold.", "threshold_shift_of_all_cells_V": {"mean": -0.219, "standard_error": 0.068, "cells": 127, "mean_from_the_stack_with_no_layer": 0.053}, "r2SCAN": {"vacuum_step_hafnia_less_silica_eV": -2.581, "slab_gap_eV": 2.208, "highest_filled_state_shares": {"O": 0.95, "Si": 0.04, "Hf": 0.0, "Ti": 0.0, "Dy": 0.0}, "lowest_empty_state_shares": {"O": 0.22, "Si": 0.0, "Hf": 0.04, "Ti": 0.74, "Dy": 0.0}, "threshold_shift_V": 0.989, "largest_force_left_eV_per_angstrom": 0.05, "dopants": {"Dy": {"effective_coordination_number": 4.73, "oxygen_bond_angstrom": 2.231, "share_of_its_oxygens_on_Si": 0.29, "share_of_its_oxygens_on_Hf": 0.53}, "Ti": {"effective_coordination_number": 4.24, "oxygen_bond_angstrom": 1.871, "share_of_its_oxygens_on_Si": 0.06, "share_of_its_oxygens_on_Hf": 0.82}}, "Si_O_Si_bridges": 47, "oxygens_on_one_Si": 3, "O_O_bonds": 0}, "structure_from_the_learned_potentials": {"cell_angstrom": [10.5, 10.5, 29.0], "elements": "O O O Si O O Si O O Si Si Si O O Si Si O Si O Si O Si Si Si O O Si O Si O O O Si Si O O Si O O Si O O Si O O O O O O O O O O Si O Si Si O O Si O O O O O O O O Si O O O O O O O Hf Hf Hf Hf Hf Hf O Hf O Hf O O O O Hf O Hf O O O Hf O O Hf O O O O O O Hf Hf O O O O Hf Hf O O O O O O O O O O Hf O O O O O Hf Hf Hf Hf O Hf O Hf O O O O O Hf O Ti O Dy O O O O O Dy Ti Dy O Ti Ti O O Dy O O O O", "tags": "1001000010000011101111011111001000101000010000101111001100011000011101012112222121111112122211222211221111112121212121112122212122112222121212211111111111111111111111", "positions_angstrom": [[3.168, 8.708, 11.861], [1.394, 6.51, 7.44], [8.62, 4.161, 5.183], [0.411, 6.632, 11.054], [8.257, 10.079, 8.722], [5.277, 7.773, 5.654], [3.845, 8.242, 6.222], [9.301, 0.424, 6.621], [5.232, 8.364, 10.089], [4.896, 7.31, 8.933], [1.675, 0.043, 8.808], [8.517, 4.153, 8.311], [9.757, 8.275, 7.354], [2.667, 0.768, 7.771], [8.416, 9.99, 10.416], [6.99, 2.279, 11.061], [5.648, 2.471, 11.976], [6.628, 7.547, 6.508], [4.256, 6.023, 9.762], [2.88, 10.389, 11.727], [4.023, 2.179, 9.884], [7.294, 7.587, 12.335], [4.367, 3.67, 6.225], [4.761, 8.864, 11.558], [9.95, 10.076, 10.974], [9.837, 5.518, 11.64], [8.359, 4.983, 11.201], [0.419, 7.878, 12.088], [2.022, 5.938, 6.057], [6.277, 7.185, 8.075], [7.926, 8.595, 11.189], [3.202, 4.806, 6.091], [3.911, 0.792, 6.761], [8.727, 9.536, 7.272], [6.535, 2.612, 9.527], [3.847, 7.892, 7.826], [0.086, 9.465, 12.38], [3.892, 2.138, 5.803], [4.679, 3.568, 7.815], [0.535, 7.675, 8.161], [0.061, 2.708, 6.351], [8.042, 3.425, 11.582], [7.195, 4.681, 5.853], [7.486, 8.92, 6.44], [1.434, 8.998, 8.404], [0.747, 5.16, 5.341], [1.47, 10.299, 12.778], [3.81, 9.864, 5.98], [10.468, 7.129, 9.578], [7.612, 0.779, 11.036], [5.832, 8.24, 12.629], [3.009, 1.586, 12.266], [7.202, 4.192, 7.391], [10.064, 4.243, 6.002], [7.264, 6.054, 11.754], [3.419, 5.645, 11.137], [5.148, 2.332, 8.743], [7.341, 6.294, 5.792], [0.371, 0.977, 8.607], [4.094, 2.503, 11.458], [2.18, 0.112, 10.292], [2.702, 7.331, 5.468], [9.688, 4.899, 7.454], [8.979, 2.593, 8.427], [5.714, 4.137, 5.375], [1.823, 5.873, 10.876], [3.493, 4.024, 11.601], [8.281, 5.023, 9.605], [9.943, 1.676, 7.476], [3.81, 6.256, 12.542], [5.21, 1.019, 7.757], [4.612, 10.479, 11.479], [10.009, 0.974, 23.817], [6.951, 6.061, 16.35], [0.481, 2.604, 17.61], [1.259, 3.368, 21.801], [3.012, 4.785, 22.283], [1.259, 2.122, 23.389], [8.265, 7.367, 23.392], [8.249, 8.491, 19.703], [6.511, 4.786, 22.282], [8.497, 3.284, 19.753], [2.796, 2.326, 19.138], [5.145, 7.145, 15.969], [3.218, 0.674, 16.532], [3.212, 0.506, 18.503], [7.958, 7.317, 13.85], [8.271, 8.616, 21.81], [8.007, 1.793, 18.531], [1.261, 5.895, 22.002], [10.012, 10.031, 22.295], [1.263, 8.617, 21.809], [1.203, 3.488, 19.551], [10.03, 4.694, 20.193], [10.015, 8.663, 23.772], [3.011, 8.665, 23.765], [8.26, 2.12, 23.387], [3.009, 3.418, 23.758], [5.077, 6.898, 17.958], [6.734, 5.74, 18.445], [10.01, 3.416, 23.763], [4.76, 0.647, 21.999], [9.899, 9.823, 20.059], [4.813, 9.643, 18.062], [7.464, 4.12, 14.52], [2.83, 7.407, 19.126], [4.753, 8.242, 19.592], [0.604, 4.11, 16.236], [4.762, 5.899, 21.994], [8.525, 4.639, 18.277], [6.508, 3.416, 23.753], [3.008, 4.562, 20.168], [3.009, 10.033, 22.291], [6.55, 0.433, 18.311], [3.016, 6.222, 23.811], [6.528, 9.751, 20.098], [8.263, 0.643, 22.003], [10.079, 7.282, 20.081], [1.292, 10.289, 18.414], [8.188, 9.715, 18.025], [3.01, 0.977, 23.814], [2.102, 5.467, 15.996], [1.258, 0.645, 22.004], [4.758, 3.373, 21.799], [6.51, 10.034, 22.291], [6.547, 4.341, 20.115], [6.512, 6.223, 23.81], [10.169, 2.136, 19.91], [8.266, 3.368, 21.801], [8.263, 5.896, 21.999], [9.952, 0.76, 18.178], [4.611, 3.434, 19.61], [4.759, 2.123, 23.383], [4.764, 7.369, 23.389], [10.011, 6.221, 23.815], [10.012, 4.783, 22.287], [6.09, 1.067, 16.376], [1.262, 7.368, 23.393], [5.11, 1.526, 19.212], [6.513, 8.665, 23.763], [3.092, 9.706, 20.158], [4.762, 8.621, 21.807], [6.508, 0.976, 23.811], [1.181, 8.643, 19.652], [4.787, 5.451, 15.079], [4.804, 10.287, 15.822], [5.361, 4.143, 17.872], [5.687, 3.474, 15.683], [8.396, 7.081, 18.232], [0.622, 7.59, 17.79], [3.253, 7.856, 16.285], [1.264, 3.268, 14.622], [9.717, 0.397, 16.289], [2.428, 1.365, 14.458], [2.212, 6.803, 17.349], [8.463, 9.449, 15.379], [6.136, 8.877, 15.636], [8.088, 5.671, 14.935], [9.92, 6.092, 18.71], [4.208, 10.477, 14.261], [6.514, 7.181, 19.945], [3.051, 4.793, 13.988], [1.026, 5.096, 18.197], [9.677, 5.393, 15.754], [3.974, 2.918, 14.616], [9.57, 9.619, 13.619]]}, "structure_after_r2SCAN": {"cell_angstrom": [10.5, 10.5, 29.0], "elements": "O O O Si O O Si O O Si Si Si O O Si Si O Si O Si O Si Si Si O O Si O Si O O O Si Si O O Si O O Si O O Si O O O O O O O O O O Si O Si Si O O Si O O O O O O O O Si O O O O O O O Hf Hf Hf Hf Hf Hf O Hf O Hf O O O O Hf O Hf O O O Hf O O Hf O O O O O O Hf Hf O O O O Hf Hf O O O O O O O O O O Hf O O O O O Hf Hf Hf Hf O Hf O Hf O O O O O Hf O Ti O Dy O O O O O Dy Ti Dy O Ti Ti O O Dy O O O O", "tags": "1001000010000011101111011111001000101000010000101111001100011000011101012112222121111112122211222211221111112121212121112122212122112222121212211111111111111111111111", "positions_angstrom": [[3.099, 8.791, 12.102], [1.394, 6.51, 7.44], [8.62, 4.161, 5.183], [0.406, 6.712, 11.086], [8.257, 10.079, 8.722], [5.277, 7.773, 5.654], [3.845, 8.242, 6.222], [9.301, 0.424, 6.621], [5.14, 8.237, 10.206], [4.896, 7.31, 8.933], [1.675, 0.043, 8.808], [8.517, 4.153, 8.311], [9.757, 8.275, 7.354], [2.667, 0.768, 7.771], [8.418, 10.075, 10.384], [7.016, 2.354, 11.044], [5.669, 2.519, 11.958], [6.628, 7.547, 6.508], [4.182, 5.944, 9.521], [2.894, 10.463, 11.757], [4.026, 2.197, 9.88], [7.269, 7.699, 12.238], [4.367, 3.67, 6.225], [4.662, 8.789, 11.661], [9.952, 10.124, 10.932], [9.799, 5.632, 11.682], [8.341, 5.073, 11.189], [0.419, 7.987, 12.088], [2.022, 5.938, 6.057], [6.277, 7.185, 8.075], [7.842, 8.705, 11.103], [3.202, 4.806, 6.091], [3.911, 0.792, 6.761], [8.727, 9.536, 7.272], [6.535, 2.654, 9.517], [3.847, 7.892, 7.826], [0.125, 9.596, 12.342], [3.892, 2.138, 5.803], [4.679, 3.568, 7.815], [0.535, 7.675, 8.161], [0.061, 2.708, 6.351], [8.026, 3.522, 11.596], [7.195, 4.681, 5.853], [7.486, 8.92, 6.44], [1.434, 8.998, 8.404], [0.747, 5.16, 5.341], [1.462, 10.481, 12.753], [3.81, 9.864, 5.98], [10.488, 7.138, 9.59], [7.666, 0.876, 11.034], [5.83, 8.311, 12.745], [3.053, 1.685, 12.224], [7.202, 4.192, 7.391], [10.064, 4.243, 6.002], [7.225, 6.162, 11.672], [3.447, 5.683, 10.941], [5.148, 2.332, 8.743], [7.341, 6.294, 5.792], [0.371, 0.977, 8.607], [4.129, 2.598, 11.426], [2.204, 0.082, 10.295], [2.702, 7.331, 5.468], [9.688, 4.899, 7.454], [8.979, 2.593, 8.427], [5.714, 4.137, 5.375], [1.829, 5.939, 10.987], [3.547, 4.126, 11.536], [8.307, 5.05, 9.596], [9.943, 1.676, 7.476], [4.094, 6.457, 12.16], [5.21, 1.019, 7.757], [4.595, 10.419, 11.453], [10.302, 1.642, 23.533], [7.226, 6.629, 16.091], [0.776, 3.255, 17.386], [1.553, 4.036, 21.517], [3.306, 5.453, 21.998], [1.553, 2.79, 23.105], [8.559, 8.035, 23.108], [8.533, 9.145, 19.418], [6.805, 5.454, 21.998], [8.782, 3.965, 19.472], [3.089, 3.018, 18.877], [5.492, 7.689, 15.542], [3.473, 1.275, 16.36], [3.513, 1.183, 18.306], [8.078, 7.525, 13.657], [8.564, 9.284, 21.526], [8.294, 2.471, 18.255], [1.555, 6.563, 21.718], [10.306, 10.699, 22.011], [1.556, 9.285, 21.525], [1.49, 4.173, 19.293], [10.307, 5.379, 19.909], [10.309, 9.331, 23.487], [3.304, 9.333, 23.481], [8.554, 2.788, 23.103], [3.302, 4.086, 23.473], [5.379, 7.567, 17.6], [6.991, 6.397, 18.142], [10.303, 4.084, 23.478], [5.054, 1.315, 21.714], [10.187, 10.483, 19.786], [5.102, 10.301, 17.828], [7.791, 4.457, 14.491], [3.136, 8.078, 18.813], [5.044, 8.882, 19.285], [0.922, 4.747, 16.018], [5.056, 6.567, 21.71], [8.81, 5.323, 18.004], [6.802, 4.084, 23.469], [3.299, 5.252, 19.898], [3.302, 10.701, 22.007], [6.828, 1.119, 18.062], [3.309, 6.89, 23.526], [6.829, 10.418, 19.83], [8.556, 1.311, 21.719], [10.365, 7.948, 19.751], [1.59, 10.969, 18.2], [8.476, 10.402, 17.782], [3.304, 1.645, 23.529], [2.447, 6.07, 15.755], [1.552, 1.313, 21.72], [5.052, 4.041, 21.514], [6.804, 10.702, 22.006], [6.834, 5.017, 19.838], [6.806, 6.891, 23.525], [10.449, 2.822, 19.666], [8.56, 4.036, 21.517], [8.557, 6.564, 21.714], [10.253, 1.425, 17.946], [4.89, 4.103, 19.344], [5.053, 2.791, 23.099], [5.057, 8.037, 23.104], [10.305, 6.889, 23.53], [10.306, 5.451, 22.002], [6.297, 1.664, 16.162], [1.556, 8.036, 23.109], [5.398, 2.197, 18.981], [6.807, 9.333, 23.478], [3.388, 10.338, 19.896], [5.055, 9.289, 21.522], [6.802, 1.644, 23.527], [1.48, 9.288, 19.349], [5.076, 5.924, 14.805], [5.026, 10.791, 15.646], [5.633, 4.779, 17.606], [5.908, 3.927, 15.48], [8.686, 7.785, 17.883], [0.956, 8.27, 17.462], [3.631, 8.506, 15.957], [1.505, 3.817, 14.435], [10.113, 0.964, 16.069], [2.518, 1.81, 14.381], [2.564, 7.485, 17.012], [8.779, 9.888, 15.446], [6.472, 9.479, 15.467], [8.39, 6.056, 14.775], [10.202, 6.754, 18.371], [4.283, 10.832, 14.145], [6.809, 7.842, 19.64], [3.316, 5.209, 13.786], [1.324, 5.766, 17.946], [10.01, 6.045, 15.609], [4.154, 3.325, 14.446], [9.624, 9.789, 13.579]]}, "notes_on_the_results": {"known_limit": "Where our DFT code holds a lanthanide's 4f shell in the core, it uses pslibrary's PAW files with an added f projector. That projector was set by agreement with VASP, so a repeat in VASP isn't wholly independent. "}, "run_times": ["melt and quench of 2 cells with the learned potential PET-MAD, 64 runs (166 atoms): 2,446 to 5,198 s each on 4 vCPUs (AMD EPYC, Intel Xeon).", "r²SCAN relaxation in our DFT code, 127 runs (166 atoms): 114 to 1,018 s each on 16 vCPUs (AMD EPYC, Intel Xeon).", "HSE06 single point in our DFT code, 4 runs (166 atoms): 541 to 1,932 s each on 16 vCPUs (AMD EPYC, Intel Xeon)."]}